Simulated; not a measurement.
{"formula": "RbBaTaS4", "space_group": "Pnma", "property": "Bader charges", "method": {"name": "r²SCAN+rVV10, with Bader's analysis of the density", "program": "our DFT code", "known_error": "In our tests on over 100 crystals, our DFT code's and VASP's mean charges of an element differed by 0.01 e in the median, and by about 0.3 e at most, in perchlorates, where our DFT code's match a calculation with all the electrons."}, "notes": ["A Bader charge is not an oxidation state: in a salt it's usually smaller, and in an alloy it also counts how the atoms share the space.", "Our own script averages the atoms' charges, and gives any maximum of the density on a bond between two like atoms of a non-metal or metalloid to those atoms.", "The values leave out spin–orbit coupling.", "The remaining notes are on the crystal's structure and ground state.", "The gap in r²SCAN+rVV10 is typically 20 to 30% too narrow, by our tests."], "structure": {"cell": {"a": 9.342, "b": 7.019, "c": 12.456}, "sites": [["Rb", "4c", 0.1358, 0.25, 0.0897], ["Ba", "4c", 0.4792, 0.25, 0.8245], ["Ta", "4c", 0.2306, 0.25, 0.4211], ["S", "4c", 0.3065, 0.25, 0.5941], ["S", "4c", 0.4878, 0.25, 0.0863], ["S", "8d", 0.1826, 0.0099, 0.8375]], "relaxed_in": "r²SCAN+rVV10", "starting_structure": "a calculated one from the Materials Project"}, "values": {"mean_charges_e": {"Rb": 0.84, "Ba": 1.54, "Ta": 2.05, "S": -1.11}, "mean_basin_volumes_Å3": {"Rb": 28.1, "Ba": 26.9, "Ta": 14.3, "S": 33.7}}, "ground_state": {"method": "r²SCAN+rVV10", "program": "our DFT code", "energy_above_hull_meV_per_atom": 0, "magnetic_order": "none"}, "run_times": {"this_property": ["Our DFT code, r²SCAN+rVV10 single point with Bader charges (28 atoms, 48 k-points): 26 s on 16 vCPUs (AMD EPYC)."]}}